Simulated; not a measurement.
{"material": "amorphous C₉₅H₅ at 3.254 g/cm³", "nominal_atomic_percent": {"C": 95.0, "H": 5.0}, "how_its_cells_were_made": "Learned potentials (NEPs) cooled 6 melts of about 104 atoms (starting temperature 4000 K) at 35 to 560 K/ps, at the stated density. Of several coolings of each, the amorphous one of lowest energy was annealed by the learned potential PET-MAD. The amorphous ones were 6 from NEP89. VASP, in r²SCAN+rVV10 without spin, then relaxed each glass's atoms at 0 K. Springs hindered gas molecules from forming while it was hot. The density is an input. So fast a quench leaves far more dangling bonds than a real film has, and the composition may really crystallise or unmix.", "cell": "Number 3 of 6. One cell's values scatter about the glass's.", "atoms_in_the_cell": {"C": 99, "H": 6}, "structure": {"method": "A learned potential's quench, last relaxed in r²SCAN+rVV10 by our DFT code.", "cubic_cell_side_angstrom": 8.48, "positions_angstrom": {"C": [[3.92, 5.17, 1.42], [1.64, 1.81, 0.48], [1.12, 6.33, 8.15], [6.1, 0.7, 6.43], [2.4, 2.49, 2.91], [1.71, 0.43, 6.82], [0.62, 4.05, 3.13], [4.07, 0.9, 3.96], [7.32, 4.93, 6.08], [5.57, 5.3, 7.92], [3.51, 7.09, 6.74], [8.09, 0.58, 8.24], [1.84, 7.62, 0.06], [8.15, 0.57, 5.73], [4.31, 4.79, 0.01], [8.02, 2.08, 2.08], [2.71, 1.66, 1.67], [2.81, 4.76, 3.72], [1.43, 3.92, 5.4], [6.08, 2.16, 4.34], [0.33, 8.36, 3.21], [0.51, 4.66, 4.44], [8.32, 4.82, 2.16], [7.63, 6.42, 5.84], [6.66, 5.22, 3.91], [1.35, 1.94, 3.93], [5.98, 0.54, 0.89], [5.36, 1.59, 1.97], [3.36, 7.12, 3.95], [4.9, 6.93, 6.34], [5.87, 1.97, 5.72], [2.51, 7.44, 1.34], [3.04, 0.15, 2.0], [6.82, 4.94, 2.47], [1.57, 4.84, 0.41], [4.1, 2.3, 1.25], [2.1, 3.98, 2.71], [1.86, 6.32, 2.15], [5.39, 8.13, 5.54], [0.22, 6.3, 2.16], [2.84, 5.92, 6.65], [4.28, 0.6, 5.28], [7.68, 2.81, 6.95], [6.08, 3.06, 6.7], [1.07, 0.46, 8.24], [2.29, 6.15, 3.62], [0.26, 4.23, 0.85], [6.41, 1.91, 0.28], [2.28, 1.78, 6.46], [0.28, 2.61, 0.81], [7.8, 2.04, 8.24], [1.44, 0.41, 4.06], [2.47, 2.51, 7.85], [1.1, 4.44, 6.73], [6.08, 3.91, 1.58], [3.34, 4.66, 7.43], [3.96, 0.59, 7.74], [5.42, 2.34, 7.8], [8.28, 2.12, 5.71], [6.38, 6.04, 1.54], [5.19, 1.5, 3.42], [5.92, 4.64, 6.55], [6.52, 2.5, 1.64], [5.69, 6.85, 7.61], [8.09, 6.39, 8.28], [7.39, 0.11, 6.98], [8.13, 0.59, 2.24], [0.94, 6.16, 4.37], [8.44, 6.92, 3.5], [1.4, 5.94, 6.75], [2.41, 5.02, 1.59], [2.11, 3.99, 7.76], [4.98, 8.13, 0.11], [4.57, 3.84, 1.28], [4.01, 2.04, 8.26], [0.69, 6.75, 5.7], [7.53, 4.34, 4.75], [5.2, 5.31, 4.22], [3.61, 4.87, 6.01], [4.95, 5.41, 5.69], [0.99, 8.34, 5.6], [4.07, 7.6, 1.29], [4.82, 6.42, 1.98], [1.29, 2.44, 5.4], [7.13, 6.64, 4.33], [3.65, 1.14, 6.3], [6.48, 4.92, 0.47], [7.64, 6.91, 1.15], [8.14, 4.23, 7.06], [2.9, 4.11, 5.01], [7.5, 2.8, 4.46], [7.43, 8.42, 1.1], [2.99, 0.03, 3.46], [0.06, 2.66, 3.35], [7.82, 4.87, 8.38], [4.78, 6.62, 3.54], [7.2, 7.08, 7.15], [5.93, 7.54, 4.15], [2.82, 8.1, 7.48]], "H": [[3.33, 7.23, 5.02], [6.2, 8.32, 3.47], [3.39, 3.15, 4.92], [3.34, 2.51, 3.41], [7.55, 0.32, 4.87], [4.69, 4.44, 3.8]]}}, "density": {"method": "It's an input.", "g_per_cm3": 3.25}, "pressure": {"method": "The static pressure at that density, in r²SCAN+rVV10 by our DFT code.", "known_error": "It was within 1.5 GPa of VASP's in 19 films. It depends on the quench, and isn't a prediction of a deposited film's stress.", "caution": "Some of these results are doubtful; see the notes after them.", "gpa": 14.8, "notes_on_the_results": {"caution": ["At this density the quenched network is strongly compressed, so the values below aren't those of a film that is free of stress."]}}, "thermal_conductivity": {"method": "Calculated by the harmonic theory of Allen and Feldman, in r²SCAN+rVV10 without spin, by our plane-wave PAW DFT code. That relaxed the cell's atoms again at its volume, to 0.003 eV/Å, and found its force constants by perturbation theory, at 500 eV and the k-point (¼, ¼, ¼). They were interpolated to 4×4×4 wavevectors. The long-ranged forces of the Born charges are left out in this cell, where the filled and empty levels at that k-point, which may be a defect's, lie within 0.5 eV, and the levels there are smeared by 0.05 eV. A mode's diffusivity sums its couplings to the others by the heat flux, and we gave that sum's delta function a Gaussian's standard deviation of 3.1 meV, which is four spacings of the lower half of the modes. The modes have Bose–Einstein statistics, and the structure is frozen at every temperature. Anharmonicity, the long free paths of sound waves, any electrons' heat and a film's interfaces are left out.", "known_error": "It failed its check, and can read far too low. For 17 films of silicon nitride, silicon and carbon at room temperature, it gave a median 0.7 of the measured value, and 0.4 to 1.0 for eight in ten. It told them apart no better than one constant does. Hydrogenated silicon came out at a third of the measured value, and a bulk diamond-like carbon at under a tenth. Three carbon films read 0.8 to 1.5 at room temperature, and 0.4 to 0.9 at 100 K.", "cautions": ["Some of these results are doubtful; see the notes after them."], "at_300_k_w_per_m_k": 2.54, "along_x_y_and_z_at_300_k_w_per_m_k": [2.53, 2.43, 2.67], "by_temperature_w_per_m_k": {"100 K": 0.481, "150 K": 0.997, "200 K": 1.55, "250 K": 2.08, "300 K": 2.54, "400 K": 3.27, "500 K": 3.76, "600 K": 4.1}, "notes_on_the_results": {"cautions": ["In this cell, halving or doubling the Gaussian changes the value at 300 K by 20%.", "In this cell, halving or doubling the Gaussian changes the value at 100 K by 54%."]}}, "run_times": ["r²SCAN+rVV10 relaxation, perturbation theory and Allen–Feldman sums in our DFT code (105 atoms): 280 s on 16 vCPUs (AMD EPYC)."]}